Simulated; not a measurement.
{"formula": "EuAgMo2O8", "space_group": "I-4", "property": "orbital make-up of the electronic states", "method": {"name": "r²SCAN, with Löwdin's projections of the states", "program": "our DFT code", "known_error": "In our tests on 61 crystals, our DFT code and VASP agreed within 0.05 eV on a centre and 1 point on a share nine times in ten, but another choice of orbitals often changes a share by 10 to 60% of itself, and typically moves a centre by 0.1 eV, or by 0.3 for an early metal's d and 0.7 for a metal's p."}, "notes": ["Our DFT code projects the states on free atoms' orbitals, made orthogonal by Löwdin's method, and our own script averages over energy, so counts and shares are approximate.", "A shell's centre is the mean energy of the middle 80% of its filled states, over all its element's atoms, and its marks are the means around their 10% and 90% points. Its count includes its share of the bonds, so a formally empty shell has one too.", "What a shell has below the lowest energy that is counted, as in the 2s bands of N, O and F, is left out, so its count can be short.", "Energies are from the valence-band top, and states are counted down to −12 eV. A shell may have gaps between its marks, so its centre is a mean and needn't be a level. Weight in a distant band can pull a mark far out, and the centre too.", "The shares of the highest filled and the lowest empty state are means over any states that are degenerate with them. Those within 0.3 eV can differ, since a flatter band nearby can outweigh that state.", "The rest of the states lies in shells that aren't named, such as most elements' outer s, or in no orbital, as between the atoms. Most metals' empty p shells aren't projected on, so their neighbours' counts and shares take in part of that weight.", "The d shell of Eu is wide enough to take in part of the neighbours' states, so its weight in the filled states can be too high.", "These states are calculated without spin–orbit coupling, which would split Eu 4f.", "The remaining notes are on the crystal's structure and ground state.", "r²SCAN puts Eu's filled 4f levels too high, which narrows the gap of a compound of divalent Eu or closes it, and its volume can be 5% too small. It also binds trivalent Eu too weakly, by about 0.6 eV for each Eu atom beyond its usual error, in our test against measurement.", "Beside the open 4f shell of trivalent Ce, Eu or Yb, the gap in r²SCAN usually opens at the 4f levels, and was 4 to 8 times too narrow in our tests on five oxides.", "r²SCAN can choose the wrong magnetic order, or give one to a crystal that really has none."], "caution": "The crystal's structure or ground state is in some doubt; see the notes after the results.", "values": {"filled_shells": {"Ag 4d": {"electrons_per_atom": 9.8, "centre_eV": -0.91, "lower_mark_eV": -3.0, "upper_mark_eV": -0.1}, "Eu 5d": {"electrons_per_atom": 1.0, "centre_eV": -3.93, "lower_mark_eV": -5.5, "upper_mark_eV": -1.7}, "Eu 4f": {"electrons_per_atom": 6.2, "centre_eV": -1.17, "lower_mark_eV": -2.0, "upper_mark_eV": -0.7}, "Mo 4d": {"electrons_per_atom": 3.4, "centre_eV": -4.68, "lower_mark_eV": -5.5, "upper_mark_eV": -2.8}, "O 2p": {"electrons_per_atom": 4.7, "centre_eV": -3.02, "lower_mark_eV": -5.1, "upper_mark_eV": -1.1}}, "shares_within_0.3_eV_of_the_valence_band_top_percent": {"Ag 4d": 62, "O 2p": 30, "Eu 4f": 4, "Mo 4d": 2, "Eu 5d": 1, "the rest": 2}, "shares_within_0.3_eV_of_the_conduction_band_bottom_percent": {"Eu 4f": 78, "O 2p": 12, "Ag 4d": 7, "Mo 4d": 1, "the rest": 1}, "shares_of_the_highest_filled_state_percent": {"Ag 4d": 48, "O 2p": 25, "Eu 4f": 23, "Mo 4d": 1, "Eu 5d": 1, "the rest": 2}, "shares_of_the_lowest_empty_state_percent": {"Eu 4f": 92, "O 2p": 5, "Mo 4d": 1, "Eu 5d": 1, "the rest": 1}, "other_spins_edge_below_the_valence_band_top_eV": 0.06, "other_spins_edge_above_the_conduction_band_bottom_eV": 2.62, "top_and_bottom_have_opposite_spins": false}, "structure": {"cell": {"a": 5.272, "c": 11.392}, "sites": [["Ag", "2a", 0, 0, 0], ["Eu", "2c", 0, 0.5, 0.25], ["Mo", "2b", 0, 0, 0.5], ["Mo", "2d", 0, 0.5, 0.75], ["O", "8g", 0.1449, 0.238, 0.4118], ["O", "8g", 0.1573, 0.7394, 0.8326]], "relaxed_in": "r²SCAN", "starting_structure": "a guess, made by putting other elements into another crystal's structure, and relaxing or resizing it with learned potentials"}, "ground_state": {"method": "r²SCAN", "program": "our DFT code", "energy_above_hull_meV_per_atom": 0, "magnetic_order": "ferromagnetic"}, "notes_on_the_results": {"notes": ["The remaining notes are on the crystal's structure and ground state.", "Its Eu has a moment of about 6 μB, which marks it as trivalent, or nearly so. The real trivalent ion has no moment in its ground state, since its orbital moment, which is left out here, cancels its spin. r²SCAN also puts its one empty majority-spin 4f level at or just above the Fermi level, which closes any real gap or makes it far too narrow."]}, "run_times": {"this_property": ["Our DFT code, r²SCAN single point with density of states (12 atoms, 6×6×6 k-mesh, 12×12×12 k-mesh for the density of states, spin-polarised): 1.8 min on 16 vCPUs (Intel Xeon)."]}}